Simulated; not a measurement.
{"material": "amorphous SiO₂/largely crystalline HfO₂ with an oxide layer of 50% Ce and 50% Ge", "family": "dipole layers between amorphous silica and largely crystalline hafnia", "design": {"dopant": "Ge", "codopant": "Ce", "share": 50}, "added_cations_1e14_per_cm2": {"Ce": 3.63, "Ge": 3.63}, "method": "Learned potentials made this structure. NEP89 quenched the two films, and PET-MAD relaxed them, and then, with every mass set to 25 u, melted the middle of the stack at 5000 K, held it at 3200 K for 4.5 ps, cooled it to 1400 K in 9 ps and then to 100 K, and relaxed it. r²SCAN at 500 eV (PAW, Γ point, dipole correction) then relaxed it for up to 12 steps, towards 0.12 eV/Å. Atoms tagged 0 stayed where the potentials put them, and those tagged 2 moved as one body. The undoped stacks' and crystalline oxides' values were calculated beforehand in the DFT code, with the same PAW files. A threshold shift is the vacuum step of a blank, which is the same stack with a layer of HfO₂, less this stack's.", "check_against_measurements": "This method missed its check: for six elements, differences between mean shifts were 0.32 V off, where 0.25 was allowed and predicting no change gives 0.44. That supports a large change's direction, and not its size. The other quantities are unchecked. No measured shift was compared for Ce. No measured shift was compared for Ge.", "limits": "There is no silicon channel, gate metal or fixed charge, and the layer was put at the interface by hand. The potentials have no explicit long-range electrostatics. PET-MAD's energies favour large dipoles more than r²SCAN's do, so it probably exaggerates differences between layers. The slab's free faces can set its gap. The melt's height is fixed by an assumed volume for each oxide, which the added thickness mostly repeats.", "note": "This is one small glass. Its step scatters from glass to glass by 0.6 to 1.2 V, depending on the layer, so only the mean of many is a prediction. A state's shares are as the DFT code divides it among the atoms, and another division would give other shares.", "zero_of_the_shifts": "The blank only adds HfO₂ to HfO₂, which should shift nothing, yet its vacuum step lies 0.26 ± 0.05 V from that of the stack with no layer, for an unknown cause. So the zero of these shifts is unsure by about that much, and those from the blank were mostly more negative than the measured ones.", "threshold_shift_of_all_cells_V": {"mean": -0.392, "standard_error": 0.061, "cells": 122, "mean_from_the_stack_with_no_layer": -0.126}, "r2SCAN": {"vacuum_step_hafnia_less_silica_eV": -0.947, "slab_gap_eV": 1.182, "highest_filled_state_shares": {"Si": 0.0, "O": 0.95, "Hf": 0.05, "Ge": 0.0, "Ce": 0.0}, "lowest_empty_state_shares": {"Si": 0.0, "O": 0.03, "Hf": 0.0, "Ge": 0.0, "Ce": 0.97}, "threshold_shift_V": -0.837, "largest_force_left_eV_per_angstrom": 0.076, "dopants": {"Ce": {"effective_coordination_number": 3.61, "oxygen_bond_angstrom": 2.128, "share_of_its_oxygens_on_Si": 0.47, "share_of_its_oxygens_on_Hf": 0.47}, "Ge": {"effective_coordination_number": 3.96, "oxygen_bond_angstrom": 1.761, "share_of_its_oxygens_on_Si": 0.6, "share_of_its_oxygens_on_Hf": 0.27}}, "Si_O_Si_bridges": 39, "oxygens_on_one_Si": 18, "O_O_bonds": 0}, "structure_from_the_learned_potentials": {"cell_angstrom": [10.5, 10.5, 29.0], "elements": "Si Si Si O O Si O Si O O O O O Si O Si O Si O O O Si O O Si O O O O O Si Si Si O Si Si O Si O O O O Si O Si O O O O O Si Si O O O Si Si O O O Si O O Si O O O O O O O O O O Hf O Hf Hf Hf O O Hf O O O O O O Hf Hf O Hf Hf O O Hf Hf O O Hf Hf Hf O O O Hf O Hf O Hf Hf O O O O O Hf O O Hf O O O O O O O O O O Hf O O O O O Hf O O Hf O O O Hf O O O O O Ge O Ge O Ce O O O O O Ge O Ce O Ge O O Ce Ce", "tags": "011111111000010101011101111100100011001111100111110000000001000010010111211122221121122112212122121221212111221211121122111121211211222121222221111111111111111111111111", "positions_angstrom": [[6.223, 4.49, 6.373], [6.001, 4.247, 9.475], [8.41, 2.741, 10.525], [4.469, 0.654, 10.272], [3.356, 5.713, 11.385], [7.529, 4.31, 15.297], [1.092, 4.874, 9.112], [9.09, 7.565, 11.449], [9.948, 6.233, 11.196], [4.187, 0.811, 5.723], [7.568, 8.087, 5.824], [6.368, 3.982, 7.901], [7.666, 4.291, 5.625], [4.553, 4.638, 14.786], [9.73, 7.758, 7.306], [1.826, 0.974, 11.865], [4.166, 2.169, 7.917], [5.539, 0.331, 11.461], [9.373, 4.705, 7.56], [0.371, 3.999, 12.761], [0.391, 1.648, 11.675], [10.11, 2.58, 12.747], [4.89, 8.663, 6.178], [8.612, 7.676, 13.006], [4.422, 8.949, 13.829], [5.846, 5.811, 9.649], [7.689, 7.536, 10.575], [6.791, 10.138, 10.688], [3.679, 10.112, 8.016], [10.27, 10.38, 7.033], [7.43, 0.076, 9.215], [9.988, 9.17, 8.047], [6.169, 7.696, 6.633], [6.127, 0.39, 8.198], [6.283, 7.335, 9.784], [3.66, 7.283, 11.362], [9.416, 6.224, 5.276], [9.2, 7.764, 5.771], [9.762, 3.424, 9.953], [8.112, 4.188, 16.831], [4.323, 3.868, 16.241], [10.171, 8.764, 10.976], [1.167, 9.008, 10.304], [8.571, 9.499, 8.724], [10.389, 3.931, 8.572], [4.939, 7.925, 10.549], [8.169, 1.469, 9.561], [7.251, 3.809, 10.364], [2.195, 7.832, 10.792], [4.928, 10.078, 12.762], [9.216, 4.729, 5.93], [3.746, 9.859, 6.396], [6.428, 7.874, 8.257], [5.076, 3.48, 5.768], [2.205, 9.547, 5.856], [0.645, 10.102, 5.7], [0.906, 2.618, 6.03], [0.977, 9.071, 8.667], [0.717, 1.18, 5.228], [4.724, 3.556, 10.243], [3.995, 2.358, 6.297], [5.842, 6.102, 6.335], [2.51, 2.918, 5.905], [4.596, 0.791, 8.679], [1.899, 10.401, 10.661], [0.59, 2.769, 7.65], [10.373, 3.712, 5.354], [2.782, 9.01, 18.222], [10.183, 8.895, 5.005], [3.206, 9.274, 14.9], [10.121, 1.869, 14.185], [3.896, 7.751, 12.908], [9.795, 4.67, 22.173], [4.576, 3.796, 13.39], [8.25, 4.853, 18.733], [4.525, 0.785, 16.691], [1.046, 0.535, 22.466], [6.295, 8.444, 23.563], [2.791, 3.197, 23.565], [6.295, 9.918, 22.174], [2.899, 3.896, 18.451], [9.706, 2.048, 19.965], [6.294, 1.945, 21.98], [9.888, 8.967, 18.279], [4.693, 8.596, 19.823], [4.543, 1.901, 23.938], [1.044, 1.906, 23.938], [4.746, 0.769, 20.266], [6.29, 2.093, 19.86], [9.794, 3.199, 23.565], [2.796, 9.92, 22.18], [9.839, 7.529, 19.83], [6.291, 3.196, 23.565], [1.041, 2.883, 16.869], [1.044, 7.154, 23.939], [9.798, 8.448, 23.567], [4.42, 10.279, 18.553], [2.795, 1.948, 21.98], [9.729, 0.987, 18.229], [4.544, 0.534, 22.465], [4.542, 5.782, 22.458], [8.126, 10.045, 18.379], [6.298, 7.194, 21.976], [4.513, 6.042, 20.159], [8.04, 1.901, 23.936], [1.084, 10.159, 18.588], [0.148, 7.342, 14.877], [2.986, 2.396, 16.98], [8.045, 7.151, 23.932], [1.044, 5.787, 22.462], [6.311, 7.354, 19.893], [1.04, 4.348, 23.992], [5.532, 3.563, 18.843], [10.16, 3.707, 18.983], [5.717, 8.792, 14.823], [4.543, 4.342, 23.986], [1.158, 4.927, 18.401], [1.122, 6.042, 20.24], [9.8, 1.95, 21.982], [2.795, 8.446, 23.565], [2.841, 1.779, 15.03], [5.831, 1.8, 12.089], [1.101, 8.623, 20.06], [8.086, 0.71, 20.255], [8.043, 4.343, 23.988], [8.09, 6.092, 20.404], [9.797, 9.92, 22.178], [7.929, 8.556, 19.794], [2.724, 0.998, 18.406], [6.294, 4.668, 22.173], [2.832, 7.552, 19.829], [6.128, 5.104, 14.988], [4.546, 7.149, 23.932], [2.793, 7.197, 21.978], [9.805, 7.2, 21.979], [9.763, 6.171, 18.384], [8.043, 5.782, 22.461], [6.486, 0.894, 18.242], [2.791, 4.67, 22.177], [8.044, 0.532, 22.465], [4.546, 9.591, 23.99], [8.043, 9.592, 23.991], [1.047, 9.596, 23.995], [4.557, 5.171, 18.173], [7.963, 3.275, 19.991], [1.088, 5.443, 16.486], [6.318, 8.965, 17.564], [8.667, 5.13, 14.447], [8.194, 0.205, 16.307], [4.496, 2.951, 11.887], [8.61, 2.55, 12.109], [9.006, 6.881, 14.549], [4.78, 6.803, 16.693], [6.334, 0.848, 15.721], [0.98, 0.04, 16.24], [2.736, 6.404, 18.179], [7.37, 2.696, 15.022], [6.541, 6.04, 18.374], [0.776, 0.761, 20.288], [6.18, 7.742, 16.257], [1.789, 0.05, 13.19], [2.109, 7.001, 15.837], [7.843, 7.365, 15.83], [2.098, 0.232, 14.901], [2.891, 2.218, 11.822], [3.374, 5.732, 14.666], [1.234, 5.12, 11.188], [9.79, 2.002, 16.217]]}, "structure_after_r2SCAN": {"cell_angstrom": [10.5, 10.5, 29.0], "elements": "Si Si Si O O Si O Si O O O O O Si O Si O Si O O O Si O O Si O O O O O Si Si Si O Si Si O Si O O O O Si O Si O O O O O Si Si O O O Si Si O O O Si O O Si O O O O O O O O O O Hf O Hf Hf Hf O O Hf O O O O O O Hf Hf O Hf Hf O O Hf Hf O O Hf Hf Hf O O O Hf O Hf O Hf Hf O O O O O Hf O O Hf O O O O O O O O O O Hf O O O O O Hf O O Hf O O O Hf O O O O O Ge O Ge O Ce O O O O O Ge O Ce O Ge O O Ce Ce", "tags": "011111111000010101011101111100100011001111100111110000000001000010010111211122221121122112212122121221212111221211121122111121211211222121222221111111111111111111111111", "positions_angstrom": [[6.223, 4.49, 6.373], [6.031, 4.264, 9.469], [8.426, 2.744, 10.512], [4.508, 0.656, 10.266], [3.443, 5.756, 11.425], [7.766, 4.43, 15.121], [1.104, 4.883, 9.073], [9.127, 7.617, 11.402], [9.984, 6.279, 11.184], [4.187, 0.811, 5.723], [7.568, 8.087, 5.824], [6.368, 3.982, 7.901], [7.666, 4.291, 5.625], [4.801, 4.738, 14.64], [9.73, 7.758, 7.306], [1.946, 0.948, 11.819], [4.166, 2.169, 7.917], [5.624, 0.368, 11.413], [9.373, 4.705, 7.56], [0.477, 3.994, 12.657], [0.531, 1.646, 11.554], [10.248, 2.561, 12.638], [4.89, 8.663, 6.178], [8.672, 7.805, 12.952], [4.55, 9.04, 13.776], [5.872, 5.823, 9.664], [7.725, 7.548, 10.546], [6.847, 10.127, 10.661], [3.679, 10.112, 8.016], [10.27, 10.38, 7.033], [7.444, 0.091, 9.187], [9.988, 9.17, 8.047], [6.169, 7.696, 6.633], [6.127, 0.39, 8.198], [6.311, 7.345, 9.782], [3.695, 7.33, 11.356], [9.416, 6.224, 5.276], [9.2, 7.764, 5.771], [9.77, 3.44, 9.948], [8.356, 4.316, 16.652], [4.597, 3.998, 16.092], [10.215, 8.807, 10.95], [1.21, 9.004, 10.284], [8.571, 9.499, 8.724], [10.389, 3.931, 8.572], [4.983, 7.955, 10.557], [8.172, 1.493, 9.524], [7.271, 3.824, 10.377], [2.211, 7.784, 10.736], [5.019, 10.191, 12.742], [9.216, 4.729, 5.93], [3.746, 9.859, 6.396], [6.428, 7.874, 8.257], [5.076, 3.48, 5.768], [2.205, 9.547, 5.856], [0.645, 10.102, 5.7], [0.906, 2.618, 6.03], [0.977, 9.071, 8.667], [0.717, 1.18, 5.228], [4.738, 3.565, 10.193], [3.995, 2.358, 6.297], [5.842, 6.102, 6.335], [2.51, 2.918, 5.905], [4.596, 0.791, 8.679], [2.021, 10.349, 10.64], [0.59, 2.769, 7.65], [10.373, 3.712, 5.354], [3.034, 9.185, 18.052], [10.183, 8.895, 5.005], [3.427, 9.438, 14.906], [10.34, 1.86, 14.08], [3.844, 7.914, 12.877], [10.056, 4.866, 21.962], [4.79, 3.798, 13.32], [8.51, 5.044, 18.547], [4.803, 0.974, 16.461], [1.307, 0.731, 22.255], [6.556, 8.64, 23.352], [3.052, 3.393, 23.354], [6.556, 10.114, 21.962], [3.145, 4.075, 18.274], [9.944, 2.238, 19.768], [6.555, 2.141, 21.769], [10.136, 9.164, 18.101], [4.956, 8.749, 19.591], [4.804, 2.097, 23.727], [1.306, 2.102, 23.727], [5.03, 0.92, 20.035], [6.55, 2.263, 19.643], [10.055, 3.395, 23.354], [3.057, 10.116, 21.968], [10.092, 7.713, 19.623], [6.552, 3.392, 23.354], [1.287, 3.031, 16.773], [1.306, 7.35, 23.728], [10.059, 8.644, 23.356], [4.686, 10.42, 18.34], [3.056, 2.144, 21.769], [9.93, 1.193, 18.027], [4.805, 0.73, 22.254], [4.803, 5.978, 22.247], [8.375, 10.226, 18.187], [6.559, 7.39, 21.765], [4.758, 6.215, 19.942], [8.301, 2.097, 23.725], [1.342, 10.342, 18.402], [0.357, 7.47, 14.664], [3.245, 2.567, 16.817], [8.306, 7.347, 23.721], [1.305, 5.983, 22.251], [6.562, 7.518, 19.707], [1.302, 4.544, 23.78], [5.774, 3.73, 18.643], [10.393, 3.909, 18.811], [5.914, 8.793, 14.633], [4.804, 4.538, 23.775], [1.398, 5.092, 18.195], [1.372, 6.228, 20.032], [10.062, 2.146, 21.77], [3.056, 8.642, 23.354], [2.954, 1.913, 14.899], [5.976, 1.845, 11.97], [1.348, 8.804, 19.868], [8.333, 0.888, 20.05], [8.304, 4.539, 23.776], [8.356, 6.283, 20.19], [10.058, 10.116, 21.967], [8.151, 8.733, 19.558], [3.015, 1.154, 18.201], [6.555, 4.864, 21.962], [3.062, 7.724, 19.618], [6.375, 5.223, 14.788], [4.807, 7.345, 23.721], [3.054, 7.393, 21.767], [10.066, 7.396, 21.768], [10.022, 6.364, 18.167], [8.304, 5.978, 22.25], [6.783, 1.113, 17.984], [3.052, 4.866, 21.965], [8.305, 0.728, 22.254], [4.808, 9.787, 23.779], [8.304, 9.788, 23.78], [1.308, 9.792, 23.784], [4.794, 5.34, 18.003], [8.202, 3.459, 19.778], [1.287, 5.549, 16.255], [6.523, 9.193, 17.304], [8.913, 5.253, 14.297], [8.465, 0.355, 16.087], [4.598, 2.958, 11.836], [8.719, 2.501, 12.075], [9.2, 7.008, 14.437], [5.003, 6.915, 16.514], [6.61, 0.932, 15.527], [1.158, 0.156, 16.166], [2.93, 6.584, 17.947], [7.634, 2.818, 14.852], [6.798, 6.23, 18.163], [1.033, 0.977, 20.063], [6.409, 7.849, 16.113], [1.876, 0.037, 13.154], [2.327, 7.098, 15.614], [8.088, 7.479, 15.752], [2.255, 0.345, 14.828], [3.03, 2.166, 11.848], [3.625, 5.819, 14.488], [1.302, 5.208, 11.133], [10.005, 2.247, 16.083]]}, "run_times": ["melt and quench of 2 cells with the learned potential PET-MAD, 64 runs (168 atoms): 2,917 to 5,629 s each on 4 vCPUs (AMD EPYC, Intel Xeon).", "r²SCAN relaxation, 128 runs (168 atoms): 474 to 12,619 s each on 16 vCPUs (AMD EPYC, Intel Xeon).", "HSE06 single point, 4 runs (168 atoms): 518 to 1,249 s each on 16 vCPUs (AMD EPYC, Intel Xeon)."]}